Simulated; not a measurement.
{"formula": "DySe2", "space_group": "P4/nmm", "property": "Seebeck coefficient against doping and temperature", "of": {"carriers": "holes"}, "method": {"name": "Boltzmann equation at a constant relaxation time, on r²SCAN's bands with spin–orbit coupling", "program": "VASP 6.6.1 and BoltzTraP2 26.3.1", "known_error": "In our tests on six undoped semimetals at 300 K, it had the wrong sign in four, and missed the measured coefficients by 9 to 177 μV/K. In later tests with our DFT code on ScAs and WSi₂, whose bands overlap by over 1 eV, it had the right signs, and missed their small coefficients by up to 7 μV/K. Our only test on a doped crystal whose bands overlap by over 0.1 eV in r²SCAN was Cu₃SbSe₄, which is really a semiconductor, and there it missed measured coefficients by up to 340 μV/K."}, "notes": ["The bands are VASP's, with its own PAW files, since our DFT code can't give spin–orbit coupling with the PAW files that we made to hold 4f in the core. So their gap without the coupling can differ from the ground state's.", "Each mass is that of one parabolic band with as many holes and the same conductivity or Seebeck coefficient. Those are of the holes alone, and count the undoped crystal's own among them. The Seebeck mass is null where no such band was found.", "While one sign of carrier conducts, the coefficient depends on how the relaxation time changes with energy, and not on its length. The second set of values has scattering in proportion to the density of states, which in doped crystals missed measurements by more, nearly always falling short, and sometimes had the wrong sign. Among undoped semimetals it had the measured sign in CoSi, NbP, NbAs, TaAs and ScAs, but on r²SCAN's bands not in Fe₂VAl.", "Doping only moves the Fermi level in the static crystal's bands, which is crude at 10²¹ per cm³. Phonon drag and polarons are left out, and whether the crystal can be so doped or so heated isn't calculated.", "The remaining notes are on the crystal's structure and ground state.", "A real form can lie above another if it is made at high pressure or temperature. DFT can also misrank two forms, as r²SCAN puts rutile above anatase, and hcp Co above bcc.", "Dy is calculated as trivalent, with its 4f electrons held in the core, so their moment and levels are left out. Its PAW file is pslibrary's, regenerated with an added f projector that was set by agreement with VASP."], "caution": "Some of these results are doubtful; see the notes after them.", "structure": {"origin_choice": 2, "cell": {"a": 4.06, "c": 8.275}, "sites": [["Dy", "2c", 0.25, 0.25, 0.2731], ["Se", "2a", 0.75, 0.25, 0], ["Se", "2c", 0.25, 0.25, 0.6306]], "relaxed_in": "r²SCAN", "starting_structure": "a calculated one from the Materials Project"}, "values": {"net_doping_per_cm3": [1e+18, 1e+19, 1e+20, 1e+21], "seebeck_coefficient_microvolt_per_K": {"300 K": [0, 0, 1, -1], "600 K": [1, 1, 1, 0], "900 K": [1, 1, 1, 0]}, "seebeck_coefficient_with_scattering_by_density_of_states_microvolt_per_K": {"300 K": [1, 1, 1, 0], "600 K": [4, 4, 4, 0], "900 K": [7, 7, 6, 1]}, "seebeck_coefficient_by_axis_microvolt_per_K": {"a": {"300 K": [0, 0, 1, -1], "600 K": [1, 1, 1, 0], "900 K": [1, 1, 1, 0]}, "c": {"300 K": [4, 4, 5, 10], "600 K": [-7, -6, -2, 19], "900 K": [-23, -22, -16, 24]}}, "conductivity_over_relaxation_time_1e18_per_ohm_m_s": {"300 K": [590, 590, 590, 590], "600 K": [590, 590, 590, 590], "900 K": [590, 590, 590, 590]}, "conductivity_over_relaxation_time_by_axis_1e18_per_ohm_m_s": {"a": {"300 K": [880, 880, 880, 880], "600 K": [880, 880, 880, 880], "900 K": [880, 880, 880, 880]}, "c": {"300 K": [2.5, 2.5, 2.5, 2.9], "600 K": [2.6, 2.6, 2.6, 3.0], "900 K": [2.9, 2.9, 2.9, 3.1]}}, "undoped_seebeck_coefficient_microvolt_per_K": {"300 K": 0, "600 K": 1, "900 K": 1}, "undoped_seebeck_coefficient_with_scattering_by_density_of_states_microvolt_per_K": {"300 K": 1, "600 K": 4, "900 K": 7}, "undoped_seebeck_coefficient_by_axis_microvolt_per_K": {"a": {"300 K": 0, "600 K": 1, "900 K": 1}, "c": {"300 K": 4, "600 K": -7, "900 K": -23}}, "undoped_conductivity_over_relaxation_time_1e18_per_ohm_m_s": {"300 K": 590, "600 K": 590, "900 K": 590}, "undoped_conductivity_over_relaxation_time_by_axis_1e18_per_ohm_m_s": {"a": {"300 K": 880, "600 K": 880, "900 K": 880}, "c": {"300 K": 2.4, "600 K": 2.6, "900 K": 2.9}}, "undoped_carriers_of_each_sign_per_cm3": {"300 K": 3.8e+21, "600 K": 3.8e+21, "900 K": 3.8e+21}, "fermi_level_below_the_valence_band_top_eV": {"300 K": [2.43, 2.44, 2.45, 2.61], "600 K": [2.43, 2.44, 2.45, 2.61], "900 K": [2.44, 2.44, 2.45, 2.61]}, "conductivity_mass_in_electron_masses": {"300 K": [0.38, 0.38, 0.38, 0.39], "600 K": [0.37, 0.37, 0.38, 0.39], "900 K": [0.38, 0.38, 0.38, 0.39]}, "seebeck_mass_in_electron_masses": {"300 K": [null, null, 0.35, null], "600 K": [0.33, 0.33, 0.33, 0.29], "900 K": [0.34, 0.34, 0.33, 0.3]}, "highest_power_factor_over_relaxation_time_1e10_W_per_m_K2_s": {"300 K": 0.1, "600 K": 0.043, "900 K": 0.11}, "doping_at_that_power_factor_per_cm3": {"300 K": 2e+20, "600 K": 1e+17, "900 K": 1e+17}, "seebeck_coefficient_at_that_power_factor_microvolt_per_K": {"300 K": 1, "600 K": 1, "900 K": 1}, "overlap_of_these_bands_eV": 4.72}, "ground_state": {"method": "r²SCAN", "program": "our DFT code", "energy_above_hull_meV_per_atom": 34, "magnetic_order_without_4f_moments": "none"}, "notes_on_the_results": {"notes": ["The undoped crystal's own electrons and holes change the coefficient by 10 μV/K or more up to 10²⁰ per cm³ at 300 K, up to 10²¹ at 600 K and up to 10²¹ at 900 K, and the second set's often at heavier doping and lower temperature too. Those values hang on the overlap, and on giving electrons and holes the same relaxation time. r²SCAN can close a real gap.", "The bands have an overlap of 4.72 eV, against an overlap of 4.75 eV without spin–orbit coupling. A narrow gap or an overlap can change much with the method, and these results with it. The 4f electrons of Dy are held in the core. That leaves out their moments, which would scatter the carriers, and their levels, which may lie in the gap and trap them.", "Within 0.3 eV of their top, the valence bands have maxima at A (one valley) and at a point near k = (0.5, 0.5, 0.08) (2 valleys). Here k is in the reciprocal axes of the conventional cell. Valleys with a barrier of under 15 meV between them count as one.", "BoltzTraP2 interpolated the bands from 736 k-points that symmetry leaves distinct, and misses further points in and around the overlap by about 10 meV.", "If the real crystal has a gap, even HSE06 may leave it too narrow or closed, since the structure was relaxed without one, which can move the bonds that set it.", "The undoped values hang on the overlap, and the coefficient above all on the assumption that electrons and holes have the same relaxation time.", "The values without an axis are for grains of all orientations side by side. It can conduct under 5% as well along c as it does at best, so the coefficient there is of little use, and a few carriers of the other sign can set it.", "The highest power factor is sought among the dopings of 10¹⁷ to 10²¹ per cm³ that give the coefficient the carriers' own sign, and leave the Fermi level within 0.5 eV of the overlap. At 600 and 900 K it is still rising at one of those limits. At 300, 600 and 900 K its coefficient is under 100 μV/K in size, so the carriers' own conduction of heat would leave a poor thermoelectric.", "The remaining notes are on the crystal's structure and ground state.", "Another structure of this formula, one built by analogy with a form of PmSe₂, in space group P2_1/c, lies 18 meV per atom below the crystal."]}, "run_times": {"this_property": ["VASP, r²SCAN single point, 2 runs (6 atoms): 24 s (75 k-points, light settings) and 52 s (384 k-points) on 4 vCPUs (Intel Xeon).", "VASP, r²SCAN single point with band energies (6 atoms, 384 k-points, bands at 108 k-points): 3.2 min on 4 vCPUs (AMD EPYC).", "VASP, r²SCAN+SOC single point with band energies, 4 runs (6 atoms, 384 k-points): from 7.4 min (bands at 40 k-points) to 18 min (bands at 248 k-points) on 16 vCPUs, summing to 56 min.", "BoltzTraP2, band interpolation and Boltzmann transport (6 atoms, 15 bands, 736 irreducible k-points): 26 s on 4 vCPUs (Intel Xeon).", "BoltzTraP2, band interpolation and search for valleys (6 atoms, 15 bands, 736 irreducible k-points): 18 s on 4 vCPUs (Intel Xeon).", "Together these used 15 vCPU-hours."]}}